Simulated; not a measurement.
{"film": "amorphous In–Ga–Zn oxide (In:Ga:Zn = 1:1:4)", "defect": "one added H", "method": "Plane-wave PAW DFT in VASP 6.6.1, with the potentials In_d, Ga_d_GW, Zn, O and H, at 450 eV, in a periodic amorphous cell of about 72 metal atoms, made self-consistent at the one k-point (¼, ¼, ¼). Each run begins with a rough one in PBEsol, which in a charged cell gives a BRMIX warning, as it starts from neutral atoms. Every run is a single point at a structure that r²SCAN relaxed in our DFT code, in a cell that a learned potential had quenched. A defect's structure is a minimum from a search about one site. It needn't be the lowest there, nor its charge the stable one. The cell has one defect for about 100 O, and a uniform background cancels any charge. Its O are matched to the perfect film's by the least movement, which also names any vacant site, and a distance from the defect is from the nearest of that site and its H. The O K edge is the absorption of X-rays by one O's 1s electron, in the dipole approximation, as the mean of three polarisations. The cell is made self-consistent, without spin, with a whole 1s electron or half of one taken from that O and from the cell, in the meta-GGA r²SCAN or LAK. With that density held, the empty levels are found at four special k-points. A line's energy is its level, plus the cost in total energy of the whole hole in the same functional, plus one constant for each method, which puts crystalline ZnO's highest peak at 537.6 eV, the median of seven published spectra, which span 1.1 eV. Lines are Gaussians, 1 eV wide at half height, and there are no vibrations or excitations of a second electron. Everything is for 528 to 548 eV. The edge is where the cross-section first reaches 0.25 Mb, the mean energy is weighted by it, and a peak is a maximum that stands out by 3% of the highest. An initial-state shift is the depth of r²SCAN's 1s level with no hole, less the mean in the perfect cell. For that, the levels of the half of the atoms that lie furthest from the defect are aligned with the perfect cell's. The O is the hydroxyl's, or at a vacancy the one within 4 Å whose level the vacancy changes most, up or down. It's compared with the O at the same site of the perfect film. A film's spectrum would be the mean over all its O. The initial-state shifts aren't corrected for the charged defect's periodic images or background. In, Ga and Zn count as bonded to O within 2.65, 2.35 and 2.5 Å, and to H within 2.45, 2.2 and 2.25, and H to O within 1.3.", "film's_making": "The film is modelled by 6 cubic, periodic and stoichiometric cells of 156 atoms, with no surface and no hydrogen of their own. A learned potential cooled each from a melt, at 10 K/ps from 1,900 to 700 K, at no pressure. 2 more of this film's cells were dropped for beginning to crystallise. r²SCAN relaxed the cells to zero pressure, though a cube keeps a shear stress of about 1 GPa, and aged them: it put a vacancy (neutral, and +2) or a proton at each O, or a hydride beside each metal atom, relaxed, undid that and relaxed again, and kept any form that was over 0.04 eV lower with no O–O or metal–metal bond. A wider search can still find lower ones. A sputtered or ALD film isn't made so, and its structure may differ.", "known_errors": "At three sites in r²SCAN with a whole hole, a 3×3×3 mesh in place of the four k-points changed the cross-section by 1% on average, and moved the edge and peaks by at most 0.1 eV, though a faint peak can come or go. No larger cell was tried, and no second code has repeated a spectrum.", "lab_check": "Six measured peaks of crystalline β-Ga₂O₃, In₂O₃ and Mg(OH)₂ were compared with our nearest ones. On the scale that we had fixed beforehand, from the highest peaks of ZnO and MgO, r²SCAN's with a whole hole were 1.0 eV off on average, or 30% of the peaks' spacing, which misses our bar of 15%. That matched different peaks of MgO, so after seeing the spectra we set the scale here on ZnO alone. On it the miss is 0.5 eV (15%) with a whole hole in either functional, which is no fresh test. Half a hole does as well on the oxides, but gives no separate first peak in the hydroxide. The heights weren't checked, and we found no measured spectrum of a film like these or of a defect.", "series": "O K edges: added H atoms in amorphous In–Ga–Zn oxide (In:Ga:Zn = 1:1:4)", "cell": {"name": "cell 3, site 145", "atoms_with_no_defect": "In12 Ga12 Zn48 O84", "side_Å": 12.46, "film's_density_g/cm³": 5.7}, "charge": "+1", "hydrogen_is": "a hydroxyl", "atoms_within_4_Å_of_the_defect_or_described_below,_by_their_numbers_in_this_cell,_xyz_in_Å": "H 156: 0.00 0.00 0.00; O 154: 0.61 -0.61 0.47; O 145: -1.00 1.46 -0.68; Zn 58: 2.43 -0.32 -0.43; Zn 46: 0.86 0.19 2.34; Zn 42: -0.42 -2.50 0.35; Zn 27: -0.45 2.55 0.89; O 92: -0.73 1.36 2.53; O 134: -2.24 -1.97 -0.14; Ga 12: -2.84 1.32 -0.75; Zn 68: -0.30 2.30 -2.28; O 79: 2.19 -1.36 -2.04; Zn 49: -2.31 -1.41 -1.91; O 111: 3.00 1.45 -0.78; O 72: -0.93 -2.44 2.24; In 7: -2.66 -1.30 1.76; Zn 66: 0.83 -0.78 -3.40; O 77: -3.45 0.56 0.84; O 138: 2.71 1.02 2.19; O 98: -0.83 -1.80 -3.12; O 141: 0.81 1.12 -3.50; Zn 35: 2.67 2.56 0.90; Zn 45: 1.68 -3.11 -1.51; O 89: 1.05 3.63 0.74; Zn 48: -2.72 1.82 2.26; O 144: 3.71 -1.27 0.81", "O": "atom 154", "is": "a hydroxyl's O", "neighbours_(and_how_many_O_each_metal_has)": "Zn at 2.05 Å (4 O), Zn at 2.05 Å (4 O), Zn at 2.15 Å (4 O); H at 0.987 Å", "from_the_defect_Å": 0.99, "in_the_perfect_film": "Zn at 1.94 Å (4 O), Zn at 1.94 Å (4 O), Zn at 1.94 Å (4 O), Zn at 2.27 Å (5 O)", "moved_from_there_Å": 0.85, "initial-state_shift_in_r²SCAN_eV": 1.13, "of_which_the_change_from_the_perfect_film_eV": 1.49, "absorption_in_the_perfect_film": {"cross-section_in_Mb_at_every_0.5_eV_from_528_eV": {"r²SCAN, whole hole": "0.00 0.00 0.00 0.00 0.00 0.02 0.08 0.21 0.37 0.55 0.73 0.78 0.76 0.71 0.72 0.79 0.88 0.88 0.89 0.88 0.80 0.75 0.64 0.54 0.51 0.52 0.50 0.42 0.39 0.39 0.40 0.39 0.39 0.39 0.38 0.36 0.32 0.31 0.34 0.39 0.42", "r²SCAN, half a hole": "0.00 0.00 0.00 0.01 0.03 0.08 0.16 0.26 0.38 0.56 0.70 0.77 0.73 0.69 0.72 0.82 0.90 1.00 1.10 1.04 1.02 0.95 0.80 0.70 0.72 0.72 0.62 0.52 0.48 0.48 0.47 0.47 0.48 0.50 0.49 0.40 0.35 0.37 0.41 0.45 0.45", "LAK, whole hole": "0.00 0.00 0.00 0.00 0.01 0.03 0.11 0.25 0.42 0.60 0.76 0.77 0.74 0.69 0.70 0.76 0.84 0.83 0.86 0.85 0.78 0.72 0.61 0.51 0.48 0.49 0.46 0.39 0.37 0.38 0.39 0.38 0.39 0.39 0.38 0.36 0.31 0.30 0.34 0.38 0.41"}, "peaks_in_eV_(and_Mb)": {"r²SCAN, whole hole": "533.4 (0.78), 537.2 (0.90)", "r²SCAN, half a hole": "533.6 (0.77), 537.0 (1.10), 540.3 (0.73)", "LAK, whole hole": "533.2 (0.78), 537.2 (0.87)"}, "edge_eV": {"r²SCAN, whole hole": 531.62, "r²SCAN, half a hole": 531.44, "LAK, whole hole": 531.5}, "mean_energy_eV": {"r²SCAN, whole hole": 538.56, "r²SCAN, half a hole": 538.77, "LAK, whole hole": 538.48}}, "absorption_with_the_defect": {"cross-section_in_Mb_at_every_0.5_eV_from_528_eV": {"r²SCAN, whole hole": "0.00 0.00 0.00 0.00 0.00 0.00 0.00 0.00 0.00 0.02 0.07 0.22 0.42 0.61 0.79 0.86 0.92 1.11 1.26 1.21 1.20 1.34 1.52 1.27 0.81 0.60 0.47 0.38 0.39 0.44 0.43 0.41 0.41 0.36 0.31 0.29 0.28 0.28 0.30 0.30 0.31", "r²SCAN, half a hole": "0.00 0.00 0.00 0.00 0.00 0.00 0.00 0.00 0.02 0.05 0.13 0.23 0.35 0.50 0.60 0.63 0.70 0.87 0.98 1.00 0.98 1.01 1.23 1.58 1.73 1.41 0.93 0.71 0.70 0.65 0.60 0.59 0.53 0.44 0.42 0.38 0.36 0.37 0.36 0.35 0.37", "LAK, whole hole": "0.00 0.00 0.00 0.00 0.00 0.00 0.00 0.00 0.00 0.02 0.07 0.20 0.41 0.62 0.82 0.90 0.95 1.12 1.26 1.21 1.18 1.30 1.43 1.22 0.79 0.58 0.47 0.37 0.36 0.41 0.42 0.40 0.40 0.38 0.32 0.30 0.28 0.28 0.30 0.30 0.30"}, "peaks_in_eV_(and_Mb)": {"r²SCAN, whole hole": "537.0 (1.27), 539.0 (1.52), 542.6 (0.44)", "r²SCAN, half a hole": "539.9 (1.74)", "LAK, whole hole": "537.1 (1.27), 539.0 (1.43), 542.8 (0.43)"}, "edge_eV": {"r²SCAN, whole hole": 533.59, "r²SCAN, half a hole": 533.58, "LAK, whole hole": 533.62}, "mean_energy_eV": {"r²SCAN, whole hole": 539.23, "r²SCAN, half a hole": 539.94, "LAK, whole hole": 539.2}}, "change_from_the_perfect_film_eV": {"edge": {"r²SCAN, whole hole": 1.97, "r²SCAN, half a hole": 2.14, "LAK, whole hole": 2.13}, "mean energy": {"r²SCAN, whole hole": 0.67, "r²SCAN, half a hole": 1.17, "LAK, whole hole": 0.72}}, "run_times": ["r²SCAN ground state, with core levels and field gradients, in VASP, 2 runs (156 to 157 atoms): 345 to 456 s each on 16 vCPUs (AMD EPYC).", "r²SCAN single point with a core hole, and its absorption at that density, in VASP, 2 runs (156 to 157 atoms): 1,506 to 2,152 s each on 16 vCPUs (AMD EPYC, Intel Xeon).", "r²SCAN single point with half a core hole, and its absorption at that density, in VASP, 2 runs (156 to 157 atoms): 1,545 to 1,985 s each on 16 vCPUs (AMD EPYC, Intel Xeon).", "LAK single point with a core hole, and its absorption at that density, in VASP, 2 runs (156 to 157 atoms): 1,558 to 1,758 s each on 16 vCPUs (AMD EPYC, Intel Xeon).", "LAK ground state, with core levels and field gradients, in VASP, 2 runs (156 to 157 atoms): 450 to 704 s each on 16 vCPUs (AMD EPYC)."]}